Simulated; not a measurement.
{"formula": "BaTiO3", "space_group": "P4mm", "property": "a dopant's or impurity's charge states, levels and formation energy", "of": {"defect": "Ta on Ti's site"}, "series": ["Guests on Ti's site in BaTiO3 (P4mm)", "Ta on Ti's site in different crystals"], "results": {"r²SCAN": {"method": {"name": "r²SCAN supercell at one k-point, searched from several starting structures in PBEsol, corrected for its size, and set against HSE06's band edges, with the energies of the states that are stable or nearly so from a larger supercell of 130 atoms", "program": "VASP 6.6.1 for the supercells and the alignment of the band edges, and our DFT code for the host's permittivities, gap in HSE06 and competing phases, with our own scripts for the search, the relaxations and the size correction", "known_error": "As it's run here, against 33 measured levels of 4d and 5d metals on a site (21 in Si or Ge), this method was 0.18 eV off on average, or 14% of the gap (35% at worst), and mostly too high, where guessing mid-gap is 26% off. Any that it didn't find in the gap (5) count as at its edge. That passed our mark. As it's run here, 16 levels of single donors were 0.12 eV from measured ones on average, or 39% of their mean depth. It gave no value for 4 more, which may be the harder ones. The tests of the method as it's run here weren't blind: the calculation, and our rules for which values count, were refined after results on those cases had been seen, though nothing was fitted to them. With earlier builds and no larger supercell, a blind test missed our pass mark on 20 donors, whose depths were 0.15 eV from measured ones on average (75% of the mean depth). Formation energies were checked only for 8 interstitial 3d metals in Si, and were 0.43 eV (16%) from measured ones on average, and mostly too low.", "formation_energies": "They are VASP's, all lowered by 0.04 eV, which is our DFT code's difference from it on single points at a charge of +1, each with its own elements. That is because VASP's PAW files here are lighter."}, "values": {"host_band_gap_in_HSE06_eV": 3.31, "stable_charges": [1, 0], "further_charges_may_be_stable": true, "transition_levels": [{"charges": "+1/0", "rests_on": "a hydrogen-like model with r²SCAN's band mass", "above_valence_band_eV": 3.31, "below_conduction_band_eV": 0.0, "kind": "shallow donor"}], "formation_energy_with_fermi_level_at_valence_band_top_eV": {"+1": -3.17, "0": 0.13}, "formation_energy_with_fermi_level_in_mid_gap_eV": -1.52, "growth_for_these_energies": {"favours_the_defect": "most", "chemical_potentials_from_elements_at_0_K_eV": {"Ta": 0.0, "Ti": -0.64}, "in_equilibrium_with": ["solid Ba₃Ti₂TaO₉ (structure by analogy)"]}}, "bader_charges": {"method": "Bader's partition of r²SCAN's density in our DFT code, on VASP's structures and spins, in units of e. They are usually much smaller than formal charges.", "by_the_cell's_charge": {"+1": {"guest": 2.96, "atom_that_it_replaces": 2.3, "nearest_neighbours": [{"element": "O", "count": 6, "mean_charge": -1.32, "in_the_perfect_crystal": -1.29}]}}}, "second_code": {"method": "Our DFT code repeated the stable states in r²SCAN as single points on VASP's structures and spins, with its own PAW files and its own energies of the elements. It then searched each for a lower electronic state, with the spin free and the atoms held. The structures, the band edges, any change in a larger supercell and any hydrogen-like estimate are taken from the first calculation, so those aren't checked.", "formation_energy_from_the_elements_in_mid_gap": {"VASP_eV": -0.84, "dft_eV": -0.88, "difference_as_percent": -4.8}, "search_by_charge": {"+1": "It found no state more than 0.05 eV lower."}}}, "HSE06": {"method": {"name": "HSE06 supercell at one k-point, with the atoms relaxed from where r²SCAN left them after a search in PBEsol, and corrected for its size, with r²SCAN's changes of energy in a larger supercell of 130 atoms", "program": "Our DFT code, after the semilocal runs in VASP 6.6.1, with our own scripts for the search, the relaxations and the size correction", "known_error": "As it's run here, against 33 measured levels of 4d and 5d metals on a site (21 in Si or Ge), this method was 0.12 eV off on average, or 10% of the gap (32% at worst), and mostly too high, where guessing mid-gap is 26% off. Any that it didn't find in the gap (6) count as at its edge. That passed our mark. As it's run here, 19 levels of single donors were 0.10 eV from measured ones on average, or 32% of their mean depth. It gave no value for 1 more, which may be the harder ones. The tests of the method as it's run here weren't blind: the calculation, and our rules for which values count, were refined after results on those cases had been seen, though nothing was fitted to them. With an earlier build of VASP, no larger supercell and the atoms held, a blind test missed our pass mark on 20 donors, whose depths were 0.13 eV from measured ones on average (59% of the mean depth)."}, "values": {"host_band_gap_eV": 3.35, "stable_charges": [1, 0], "further_charges_may_be_stable": true, "transition_levels": [{"charges": "+1/0", "rests_on": "a hydrogen-like model with r²SCAN's band mass", "above_valence_band_eV": 3.35, "below_conduction_band_eV": 0.0, "kind": "shallow donor"}]}}, "DD-RSH-CAM": {"method": {"name": "DD-RSH-CAM supercell at one k-point, with the atoms relaxed from where r²SCAN left them after a search in PBEsol, and corrected for its size, with r²SCAN's changes of energy in a larger supercell of 130 atoms", "program": "Our DFT code, after the semilocal runs in VASP 6.6.1, with our own scripts for the search, the relaxations and the size correction", "known_error": "As it's run here, against 31 measured levels of 4d and 5d metals on a site (21 in Si or Ge), this method was 0.17 eV off on average, or 13% of the gap (32% at worst), and mostly too high, where guessing mid-gap is 25% off. Any that it didn't find in the gap (6) count as at its edge. That passed our mark. It gave no value for 2 more. As it's run here, 20 levels of single donors were 0.15 eV from measured ones on average, or 50% of their mean depth, and mostly too deep. The tests of the method as it's run here weren't blind: the calculation, and our rules for which values count, were refined after results on those cases had been seen, though nothing was fitted to them. With an earlier build of VASP, no larger supercell and the atoms held, a blind test missed our pass mark on 17 donors, whose depths were 0.19 eV from measured ones on average (79% of the mean depth)."}, "values": {"host_band_gap_eV": 4.31, "stable_charges": [1, 0], "further_charges_may_be_stable": true, "transition_levels": [{"charges": "+1/0", "above_valence_band_eV": 3.58, "below_conduction_band_eV": 0.74}], "capture_of_a_carrier": {"charge_before": 0, "captures": "hole", "zero_phonon_line_eV": 3.58, "relaxation_energy_eV": 1.11, "mean_phonon_energy_meV": 84, "huang_rhys_factor": 13.1, "classical_barrier_to_nonradiative_capture_eV": 1.37, "emission_peak_if_radiative_eV": 2.47, "emission_width_at_300_K_eV": 0.75}}}}, "agreement": "The functionals r²SCAN, HSE06 and DD-RSH-CAM agree that this defect can turn positive (a donor level), and that it is stable at a charge of +1 and 0. A level counts here however deep it is, and needn't dope the crystal. Further charges may be stable in each. The one level that can be compared is (+1/0): r²SCAN, HSE06 and DD-RSH-CAM put it 100%, 100% and 83% of the way up their gaps, and differ by 17% of the gap. In r²SCAN and HSE06 it is taken as shallow, with a hydrogen-like model's depth. These results aren't independent: the hybrids start from r²SCAN's structures and spins, or from each other's, and try no other charge, and r²SCAN takes HSE06's band edges.", "formation_energy_from_the_elements_in_mid_gap": {"about": "The guest comes from its element at 0 K, and any atom that it replaces returns to its own, so no compound limits their chemical potentials. The Fermi level is in the middle of HSE06's gap, and each method has its own lowest charge there. The elements have r²SCAN's structures and magnetic orders in each method, but for weak moments and moves worth under 0.05 eV, and any change that r²SCAN found in a larger supercell is added in each. Unless it's noted otherwise, the r²SCAN and rev-vdW-DF2 values are VASP's, shifted by our DFT code's difference from it on single points in r²SCAN. The HSE06 value comes from the same code and supercells as its levels, with no dispersion forces. The rev-vdW-DF2 value comes from single points in VASP on r²SCAN's structures and spins, at each charge within 0.5 eV of the lowest in r²SCAN. HSE06's and rev-vdW-DF2's formation energies haven't been checked against measurements. HSE06's value rests on elemental Ta and Ti, and a hybrid is poorly suited to a metal with partly filled d bands.", "r²SCAN": {"program": "VASP, shifted towards our DFT code", "charge": 1, "energy_eV": -0.88}, "HSE06": {"program": "our DFT code", "charge": 1, "energy_eV": -0.83, "by_charge_with_fermi_level_at_valence_band_top_eV": {"+1": -2.5}}, "rev-vdW-DF2": {"program": "VASP, shifted towards our DFT code", "charge": 1, "energy_eV": -0.72}, "agreement": {"on_the_sign": "they agree", "spread_eV": 0.16, "spread_as_percent_of_the_mean_size": 20}}, "explaining_quantities": {"about": "These are for the first supercell, and the charges that came out stable, except those whose energy is only an estimate. Each functional relaxes from the last one's structure, and stops once it's predicted to gain under 8 meV more (16 in r²SCAN, after its first step), so distances may be a few hundredths of an Å off its own minimum, or still the last one's. One k-point can split bonds that should be equal, by as much as 6% for a soft centre in a narrow gap, and so a splitting of that size doesn't show a real distortion. A guest's move off its site may be false too. Orbitals are Kohn–Sham ones at the supercell's one k-point, which misses the band edges, and count from that functional's own valence-band top with no correction for the cell's charge, so they aren't transition levels. The nearest atoms needn't all be bonded.", "host_band_edges_on_r²SCAN's_structure_with_the_mean_potentials_aligned": {"r²SCAN": {"valence_band_top_eV": 0.0, "conduction_band_bottom_eV": 2.18}, "HSE06": {"valence_band_top_eV": -0.72, "conduction_band_bottom_eV": 2.58}}, "r²SCAN": {"moments_and_shares": "within VASP's atomic spheres", "nearest_atoms_of_the_replaced_atom_Å": {"O": [1.85, 1.99, 1.99, 1.99, 2.0, 2.27]}, "by_charge": {"+1": {"no_atom_moved_in_this_functional": true, "nearest_atoms_Å": {"O": [1.93, 1.98, 1.99, 1.99, 2.0, 2.14]}, "guest_off_its_site_Å": 0.08, "largest_move_of_a_host_atom_Å": 0.06, "the_cell's_moment_μB": 0, "highest_filled_orbital": {"eV": -0.25, "percent_on_the_guest": 0}, "lowest_empty_orbital": {"eV": 2.52, "percent_on_the_guest": 2}}}}, "HSE06": {"moments_and_shares": "Hirshfeld's and Voronoi's, in our DFT code", "nearest_atoms_of_the_replaced_atom_Å": {"O": [1.8, 1.98, 1.99, 2.0, 2.0]}, "by_charge": {"+1": {"nearest_atoms_Å": {"O": [1.89, 1.97, 1.98, 1.99, 2.0, 2.17]}, "guest_off_its_site_Å": 0.09, "largest_move_of_a_host_atom_Å": 0.06, "the_cell's_moment_μB": 0, "highest_filled_orbital": {"eV": -0.24, "percent_on_the_guest": 0}, "lowest_empty_orbital": {"eV": 3.75, "percent_on_the_guest": 2}}}}, "DD-RSH-CAM": {"moments_and_shares": "Hirshfeld's and Voronoi's, in our DFT code", "nearest_atoms_of_the_replaced_atom_Å": {"O": [1.78, 1.98, 1.99, 2.0, 2.01]}, "by_charge": {"+1": {"nearest_atoms_Å": {"O": [1.89, 1.97, 1.98, 1.99, 1.99, 2.17]}, "guest_off_its_site_Å": 0.09, "largest_move_of_a_host_atom_Å": 0.07, "the_cell's_moment_μB": 0, "highest_filled_orbital": {"eV": -0.24, "percent_on_the_guest": 0}, "lowest_empty_orbital": {"eV": 4.72, "percent_on_the_guest": 2}}, "0": {"nearest_atoms_Å": {"O": [1.92, 1.97, 1.98, 1.99, 2.0, 2.11]}, "guest_off_its_site_Å": 0.12, "largest_move_of_a_host_atom_Å": 0.11, "the_cell's_moment_μB": 1, "moment_on_the_guest_μB": 0.0, "highest_filled_orbital": {"eV": 1.76, "percent_on_the_guest": 0}, "lowest_empty_orbital": {"eV": 4.91, "percent_on_the_guest": 3}}}}}, "structure": {"host": {"relaxed_in": "r²SCAN", "relaxed_by": "our DFT code", "cell": {"a": 3.972, "c": 4.113}, "sites": [["Ba", "1a", 0, 0, 0], ["Ti", "1b", 0.5, 0.5, 0.4818], ["O", "1b", 0.5, 0.5, 0.0394], ["O", "2c", 0.5, 0, 0.5223]], "starting_structure": "a measured one from the Crystallography Open Database"}, "defect_in_r²SCAN": {"supercell_vectors_Å": [[-3.972, -7.944, -4.113], [3.972, -7.944, 4.113], [-7.944, 3.972, 4.113]], "the_16_nearest_atoms_from_the_guest_by_charge_Å": {"+1": [["O", 0.01, 0.0, -1.93], ["O", -1.98, 0.0, 0.08], ["O", 0.01, -1.98, 0.1], ["O", 1.99, 0.01, 0.09], ["O", 0.01, 1.99, 0.1], ["O", 0.01, 0.01, 2.14], ["Ba", -2.0, -2.0, -2.07], ["Ba", 2.0, -2.0, -2.07], ["Ba", -2.0, 2.0, -2.07], ["Ba", 2.0, 2.0, -2.08], ["Ba", 2.01, -2.01, 2.08], ["Ba", -2.01, 2.01, 2.08], ["Ba", 2.01, 2.01, 2.08], ["Ba", -2.01, -2.01, 2.08], ["Ti", 0.0, -4.01, -0.07], ["Ti", -0.01, 4.01, -0.08]]}}}, "notes": {"on all the methods": ["By its imaginary polar vibration the perfect crystal would distort at 0 K, and these numbers are for the undistorted form.", "Charges from +1 to −1 were calculated, in a supercell of 60 atoms whose images lie 9.8 Å apart. There, at one mean-value k-point, away from Γ, VASP relaxed 15 defect structures with PBEsol, and then, with r²SCAN, the best at each charge that the defect held. A relaxation stops, often at its first step in the second functional, once it is predicted to gain under 4 meV more in the first or 8 meV in the second (16 after its first step), and that gain is counted. One that runs out of steps may have up to 50 meV left. The size correction (after Kumagai and Oba) uses a static permittivity taken as 21 to over 200 by axis. In our DFT code's perturbation theory with r²SCAN a polar vibration is imaginary, at 130i cm⁻¹, so the crystal has no static permittivity of its own, and that vibration is taken as real and very soft. Of the structures in PBEsol, 4 began from random distortions, at a charge of +1. Where PBEsol left other forms near the best there, the lowest few were relaxed in r²SCAN too. That stage found no clearly lower state that is counted.", "Only the nearest neighbours are listed, so longer bonds may be left out.", "Every value leaves out spin–orbit coupling, which in r²SCAN hardly changes the host's gap. It is strong in the 5d shell of Ta, so any level or spin that involves that shell is less sure.", "The host was relaxed with its symmetry kept. On a coarser k-mesh that both codes took, VASP's gap with the supercell's PAW files differs from our DFT code's in HSE06 by −0.095 eV (−2.9%), and in DD-RSH-CAM by −0.104 eV (−2.4%). The conduction-band bottom is set by our DFT code's gap, so depths below it from VASP's cells would change by as much against VASP's own.", "DD-RSH-CAM's share of exact exchange comes from the electronic permittivity in r²SCAN, and wasn't made self-consistent. Fitted to the screening in the random-phase approximation on r²SCAN's bands, its inverse range is 1.45 Å⁻¹.", "The search can still miss a lower structure. In 91 settled defects of a random sample, twelve further random starting structures at each charge that they held lowered the least energy at some Fermi level by over 0.1 eV in 11, in r²SCAN's first supercell. The median of those falls was 0.4 eV (17% of the gap), and the largest 1.9 eV. Counting unstable charges too, 27 of 424 states fell by over 0.1 eV. This record's values include no such further random structures.", "To scale any error here, 0.1 eV is 3% of this crystal's gap in HSE06. The tests and other runs of ours that the methods' notes cite mostly used earlier builds of the programs."], "on r²SCAN": ["Aligned by the mean electrostatic potential, HSE06's valence-band top lies 0.73 eV below r²SCAN's, and its conduction-band bottom 0.40 eV above r²SCAN's, whose gap is 2.18 eV with the supercell's settings. Unless it is said below, a deep level stays put while those edges move, so its depth changes by that edge's shift.", "With r²SCAN, VASP also relaxed the states that are stable or nearly so in a larger supercell, of 130 atoms whose images lie 12.6 Å apart, and corrected them likewise. That changed their energies by +0.01 eV at +1. The results include those changes, while the structures are the first cell's. Any other charge takes the change of the nearest one that was repeated. Counting from the valence-band top, the first cell alone gave (+1/0) shallow, under 0.01 eV from the conduction-band bottom by a hydrogen-like model.", "The level (+1/0) is shallow: no deeper state of its electron was found by a search that began in PBEsol, and a hydrogen-like model with a calculated band mass of 0.67 free-electron masses binds it by under 0.01 eV.", "At a charge of +1, it has 6 O at 1.93 to 2.14 Å, where Ti had 6 O at 1.82 to 2.29 Å.", "Where Ta has a partly filled d or f shell, its levels are less sure, since r²SCAN misplaces such a shell. At a charge of −1 the extra electrons spread widely from each of the search's usual starting structures that settled in PBEsol, whose conduction band lies too low. So four distorted starting structures were relaxed again at a k-point where that band lies 0.15 eV higher. None gave a settled structure with those electrons localised in the gap. A DX centre isn't ruled out.", "O₂ is taken as no richer than at 1000 K and 1 bar, and all else is at 0 K. With the Fermi level less than 3.17 eV above the valence-band top its energy is below zero, so it would form until it had pushed the Fermi level back.", "In such a compound of Ti, HSE06's gap may be too wide as well as too narrow, and the levels' depths err with it. The edges' error also passes into the formation energies of charged states, and of those with a shallow or localised carrier.", "The chemical potentials rest on energies at 0 K in r²SCAN, by our DFT code, of the elements, the host and any competing phases, each relaxed within its symmetry and searched for lower magnetic states in small cells. Those phases were picked from lists of known and predicted crystals by earlier calculations and learned potentials' estimates, so one may have been missed. Unmeasured cells that seem to be only the host with a little of the guest weren't counted.", "The formation energy depends only on the difference between the two chemical potentials, and other pairs may give the same.", "The potentials depend on a compound of which our lists have no measured structure. If it isn't really so stable, the defect would usually cost less."], "on HSE06": ["Our DFT code then relaxed the perfect cell and two of the defect's structures in HSE06, on the same lattice. The perfect cell's atoms moved by up to 0.03 Å, which gained 0.16 eV, and the defect's structures were given the same moves beforehand. The valence-band top and the gap of 3.35 eV are HSE06's by our DFT code for the crystal's own cell, whose atoms were relaxed likewise, but on a k-mesh and with its symmetry kept. That widened the gap by 0.04 eV.", "At each structure's end our DFT code searched for a lower electronic state, with the net spin free. The atoms were held in that search, so it can miss a state that is lower only once they have moved. For the states that count it found none more than 0.03 eV lower.", "With r²SCAN, VASP also relaxed the states that are stable or nearly so in a larger supercell, of 130 atoms whose images lie 12.6 Å apart, and corrected them likewise. That changed their energies by +0.01 eV at +1. HSE06 wasn't run in that cell, and its energies at those charges are given the same changes. Any other charge takes the change of the nearest one that was repeated.", "As the Fermi level rises through the gap, the defect's charge goes from +1 to 0. (+1/0) is shallow: no deeper state of its electron was found, and a hydrogen-like model with a calculated band mass of 0.67 free-electron masses binds it by under 0.01 eV. No negative state was found to be stable in the gap.", "Counting from the valence-band top, the study from r²SCAN's energies, in HSE06's gap of 3.31 eV on r²SCAN's structure, has (+1/0) shallow, under 0.01 eV from the conduction-band bottom by a hydrogen-like model.", "At a charge of +1, it has 6 O at 1.89 to 2.17 Å, where Ti had 6 O at 1.77 to 2.34 Å.", "In HSE06 some of the charge is in a band at a charge of 0, so that state is left out.", "The defect's own relaxation in HSE06 gained 0.01 eV at +1.", "Where Ta has a partly filled d or f shell, its levels are less sure, since its starting structures and spins come from semilocal functionals, and a hybrid too can misplace such a shell. At a charge of −1 the extra electrons spread widely from each of the search's usual starting structures that settled in PBEsol, whose conduction band lies too low. So four distorted starting structures were relaxed again at a k-point where that band lies 0.15 eV higher. None gave a settled structure with those electrons localised in the gap. A DX centre isn't ruled out.", "These further numbers aren't settled. A state at a charge of 0 isn't counted, since some of the charge is in a band. If it is counted, then by HSE06's own states, at +1 and 0, (+1/0) lies 0.19 eV inside the conduction band. The energy of so spread an electron depends on the cell. At its one k-point, the perfect crystal's lowest empty level lies 0.38 eV above the conduction-band bottom, and the electron gains up to 0.17 eV by exchange with itself.", "A shallow level's depth isn't the hybrid's own, since the model takes the mass and permittivity that the study in r²SCAN used. In such a compound of Ti, HSE06's gap may be too wide as well as too narrow, and the levels' depths err with it."], "on DD-RSH-CAM": ["Our DFT code then relaxed the perfect cell and two of the defect's structures in DD-RSH-CAM, on the same lattice. The perfect cell's atoms moved by up to 0.04 Å, which gained 0.24 eV, and the defect's structures were given the same moves beforehand. The valence-band top and the gap of 4.31 eV are DD-RSH-CAM's by our DFT code for the crystal's own cell, whose atoms were relaxed likewise, but on a k-mesh and with its symmetry kept. That widened the gap by 0.05 eV. DD-RSH-CAM's share of exact exchange falls from 100% at short range to 18% at long range, which is the inverse of the crystal's electronic permittivity, and is half way between at 0.3 Å. Where a band edge is made of d levels whose shell isn't full, DD-RSH-CAM's gap can be far too wide: by 1 to 3 eV in the monoxides from MnO to NiO (Liu et al., 2020, J. Phys.: Condens. Matter 32, 015502). In our tests it is 0.7 eV too wide in TiO₂, whose shell is empty, and in LiCoO₂, whose cobalt has no moment, it is 6.5 eV where HSE06 gives 4.2.", "At each structure's end our DFT code searched for a lower electronic state, with the net spin free. The atoms were held in that search, so it can miss a state that is lower only once they have moved. For the states that count it found none more than 0.03 eV lower.", "With r²SCAN, VASP also relaxed the states that are stable or nearly so in a larger supercell, of 130 atoms whose images lie 12.6 Å apart, and corrected them likewise. That changed their energies by +0.01 eV at +1. DD-RSH-CAM wasn't run in that cell, and its energies at those charges are given the same changes. Any other charge takes the change of the nearest one that was repeated.", "As the Fermi level rises through the gap, the defect's charge goes from +1 to 0. (+1/0) lies 3.58 eV above the valence-band top and 0.74 eV below the conduction-band bottom. No negative state was found to be stable in the gap.", "Counting from the valence-band top, the study from r²SCAN's energies, in HSE06's gap of 3.3 eV, has (+1/0) shallow, under 0.01 eV from the conduction-band bottom by a hydrogen-like model.", "At a charge of +1, it has 6 O at 1.89 to 2.17 Å, where Ti had 6 O at 1.76 to 2.35 Å. At a charge of 0, with one unpaired electron and 83% of the atoms' spin on one Ti, it has 6 O at 1.92 to 2.11 Å, where Ti had 5 O at 1.76 to 2.01 Å.", "The defect's own relaxation in DD-RSH-CAM gained 0.02 eV at +1 and 0.71 eV at 0.", "At a charge of 0 the defect can capture a hole from the valence-band top, which frees 3.58 eV. The atoms then move, by 1.7 amu^½ Å in mass-weighted distance, and give 1.11 eV to phonons, so the emission peaks at 2.47 eV. Of that relaxation, 0.27 eV is the correction for the cell's size, mostly for the ions' polarisation beyond it. The motion and its forces are only those within the cell. By the forces that set off that motion, the phonons' mean energy is 84 meV, and so the Huang–Rhys factor is 13. That makes the band 0.72 eV wide at half its height in the cold, and 0.75 eV at 300 K. The two states' parabolas cross 1.4 eV up, which is the classical barrier to capture without light. Any error in DD-RSH-CAM's gap passes into these energies. Stiff modes rule the phonons' mean energy, so the Huang–Rhys factor is a lower bound. This isn't the light of a transition within Ta's own d or f shells, which wasn't calculated. This hybrid's light, as it's calculated here, wasn't checked against measurement.", "Where Ta has a partly filled d or f shell, its levels are less sure, since its starting structures and spins come from semilocal functionals, and a hybrid too can misplace such a shell. At a charge of −1 the extra electrons spread widely from each of the search's usual starting structures that settled in PBEsol, whose conduction band lies too low. So four distorted starting structures were relaxed again at a k-point where that band lies 0.15 eV higher. None gave a settled structure with those electrons localised in the gap. A DX centre isn't ruled out."]}, "run_times": ["HSE06 single point, with a search for lower states, in our DFT code (60 atoms): 219 s on 8 vCPUs (AMD EPYC).", "HSE06 relaxation, with a search for lower states, in our DFT code, 3 runs (60 atoms): 163 to 884 s each on 8 vCPUs (AMD EPYC, Intel Xeon).", "HSE06 band edges of the host in our DFT code (5 atoms): 8 s on 16 vCPUs (AMD EPYC).", "HSE06 relaxation of the host's own cell in our DFT code (5 atoms): 14 s on 8 vCPUs (AMD EPYC).", "HSE06 band edges of the host in our DFT code (5 atoms): 40 s on 8 vCPUs (Intel Xeon).", "DD-RSH-CAM single point, with a search for lower states, in our DFT code, 2 runs (60 atoms): 339 to 444 s each on 8 vCPUs (AMD EPYC, Intel Xeon).", "DD-RSH-CAM relaxation, with a search for lower states, in our DFT code, 4 runs (60 atoms): 299 to 11,038 s each on 8 vCPUs (AMD EPYC, Intel Xeon).", "DD-RSH-CAM band edges of the host in our DFT code (5 atoms): 9 s on 16 vCPUs (AMD EPYC).", "DD-RSH-CAM relaxation of the host's own cell in our DFT code (5 atoms): 21 s on 8 vCPUs (AMD EPYC).", "DD-RSH-CAM band edges of the host in our DFT code (5 atoms): 21 s on 8 vCPUs (AMD EPYC).", "HSE06 single point of a reference in our DFT code, 2 runs (1 to 2 atoms): 27 to 37 s each on 8 vCPUs (AMD EPYC).", "r²SCAN single point, with a search for lower states, in our DFT code, 2 runs (60 atoms): 29 to 198 s each on 8 vCPUs (AMD EPYC, Intel Xeon).", "r²SCAN single point of a reference in our DFT code, 2 runs (1 to 2 atoms): 4 to 6 s each on 8 vCPUs (AMD EPYC)."]}